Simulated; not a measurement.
{"material": "amorphous Mg₀.₅Ta₀.₅O₁.₂₇N₀.₃₂ on 4H-SiC", "family": "amorphous insulators on GaN and silicon carbide", "design": {"channel": "4H-SiC", "host": "Mg", "guest": "Ta", "share": 0.5, "nitrogen": 0.2}, "what": "one cell of amorphous Mg₀.₅Ta₀.₅O₁.₂₇N₀.₃₂", "formula": "Mg21Ta21N13O54", "method": "Quenched from the melt with the learned potential PET-MAD, which also gave the vibrations, and relaxed with its cell in r²SCAN (our DFT code). The gap with vibrations is from one snapshot, so its difference from the gap at rest is noisy. A gap is at Γ. It passes over one filled level for every 20 anions, and up to as many empty ones that are spread over fewer than ten atoms. The optical permittivity is from r²SCAN in VASP.", "check_against_measurements": {"summary": "Barriers for holes were compared with 18 photoemission values from three groups, mostly of simple oxides on GaN. A change of insulator within one group's values was 0.63 eV off, against 1.03 eV for predicting no change, but among the metal oxides alone it was hardly better than predicting no change. Barriers for electrons failed the same check (1.6 eV off, no better than no change), and oxynitrides, the interface's own dipole and the other properties are unchecked.", "properties": {"barrier for holes": {"bar": "missed, with an error in a change of 0.63 eV, where 0.5 was allowed and predicting no change gives 1.03", "least_change_taken_as_resolved": "0.65 eV"}}, "failed": {"barrier for electrons": "an error in a change of 1.63 eV, against a bar of 0.50 and 1.60 for predicting no change"}}, "known_limit": "Against 12 measured cases on GaN and SiC, ten of this method's conduction edges were within about 0.8 eV, as often high as low. MgO's was about 3 eV too low, and that of an oxide of Al and Ti 1.5 eV too high. So a change in the barrier for electrons between insulators was no better than predicting none.", "caveats": ["By our own rule, a cell is partly crystallised if its cations' strongest Bragg peak is over half a perfect crystal's. Glassy ones have 0.15 to 0.4 of it, and some lie between.", "The hybrid's gaps of these glasses can miss those of real films by about 2 eV either way. Silica's is 9.9 eV against a measured 8.9 (Afanas'ev and Stesmans, 2000), and MgO's barriers on GaN are 2.3 eV for holes and 0.1 for electrons, against a measured 1.2 and 2.8 (Supardan and colleagues, 2019)."], "quench_ps": 14.1, "partly_crystallised": false, "density_g_cm3": 6.076, "optical_permittivity_zz": 3.927, "gap_ev": {"r2scan": 3.361, "hse06": 4.293, "dielectric_dependent_pbe0": 5.093, "dielectric_dependent_pbe0_with_vibrations": 4.665}, "cations": {"Mg": {"anions_around": 4.762, "median_bond_angstrom": 2.055}, "Ta": {"anions_around": 5.286, "median_bond_angstrom": 1.971}}, "largest_force_left_ev_angstrom": 0.055, "structure_from_learned_potential": {"lattice_angstrom": [[11.369, 0.0, 0.0], [0.0, 11.369, 0.0], [0.0, 0.0, 11.369]], "sites_fractional": [["Mg", 0.4432, 0.7236, 0.6659], ["O", 0.0213, 0.2535, 0.0433], ["O", 0.8135, 0.4054, 0.9197], ["Ta", 0.4873, 0.137, 0.6291], ["Ta", 0.1788, 0.2131, 0.7359], ["O", 0.5053, 0.905, 0.9963], ["N", 0.5065, 0.0169, 0.5082], ["Ta", 0.706, 0.2758, 0.9746], ["Ta", 0.1064, 0.6267, 0.9545], ["O", 0.5426, 0.2705, 0.5627], ["O", 0.9321, 0.0123, 0.7463], ["O", 0.4387, 0.5444, 0.3431], ["N", 0.1413, 0.0932, 0.8521], ["Ta", 0.1593, 0.7301, 0.5487], ["N", 0.724, 0.8812, 0.4004], ["Mg", 0.5772, 0.0432, 0.0781], ["Ta", 0.8151, 0.5372, 0.5579], ["Ta", 0.8425, 0.3315, 0.7274], ["O", 0.0971, 0.5096, 0.3249], ["O", 0.3564, 0.1847, 0.7314], ["N", 0.4149, 0.683, 0.0888], ["O", 0.07, 0.2574, 0.3516], ["N", 0.4592, 0.7122, 0.8465], ["Ta", 0.2613, 0.4884, 0.3553], ["Mg", 0.6969, 0.2866, 0.4812], ["O", 0.0773, 0.9441, 0.2459], ["Mg", 0.5329, 0.5501, 0.4937], ["O", 0.4075, 0.4329, 0.8461], ["N", 0.5045, 0.4634, 0.1007], ["O", 0.0452, 0.7575, 0.4117], ["N", 0.8796, 0.7765, 0.2474], ["Ta", 0.9958, 0.1452, 0.9223], ["Mg", 0.0932, 0.876, 0.0767], ["Ta", 0.5846, 0.8238, 0.866], ["Ta", 0.783, 0.1901, 0.2468], ["Mg", 0.2386, 0.9934, 0.2571], ["Mg", 0.3882, 0.7644, 0.4124], ["O", 0.9535, 0.9674, 0.4918], ["O", 0.5279, 0.7734, 0.2647], ["O", 0.8889, 0.5537, 0.3973], ["O", 0.7511, 0.9404, 0.6298], ["Mg", 0.1727, 0.3431, 0.0797], ["O", 0.7642, 0.3363, 0.1373], ["O", 0.6827, 0.4722, 0.4576], ["Ta", 0.3999, 0.8577, 0.1405], ["Mg", 0.9598, 0.1072, 0.5887], ["O", 0.1936, 0.377, 0.7462], ["O", 0.6598, 0.1603, 0.3422], ["O", 0.8777, 0.0568, 0.2709], ["Mg", 0.7646, 0.5713, 0.8595], ["Mg", 0.982, 0.3969, 0.4101], ["O", 0.0046, 0.2677, 0.7828], ["Mg", 0.3062, 0.5014, 0.718], ["O", 0.7361, 0.1273, 0.0864], ["N", 0.938, 0.419, 0.6005], ["Mg", 0.079, 0.9156, 0.8046], ["O", 0.9005, 0.536, 0.1733], ["O", 0.2827, 0.4027, 0.2076], ["O", 0.5991, 0.5372, 0.9052], ["O", 0.7168, 0.7352, 0.8904], ["Ta", 0.4425, 0.5747, 0.9409], ["Ta", 0.7027, 0.7977, 0.2587], ["O", 0.6052, 0.3008, 0.8463], ["O", 0.2525, 0.5926, 0.8913], ["N", 0.1323, 0.1587, 0.5848], ["Ta", 0.6169, 0.8886, 0.5341], ["O", 0.5389, 0.2186, 0.0389], ["Ta", 0.1982, 0.2236, 0.4405], ["Mg", 0.5616, 0.4481, 0.7524], ["N", 0.7351, 0.4658, 0.6987], ["O", 0.4681, 0.2644, 0.2838], ["O", 0.258, 0.6448, 0.4191], ["O", 0.5597, 0.8567, 0.7014], ["O", 0.07, 0.8227, 0.6556], ["Mg", 0.7713, 0.4752, 0.2812], ["O", 0.2609, 0.9235, 0.0859], ["Mg", 0.4307, 0.266, 0.8886], ["Mg", 0.9019, 0.8481, 0.6137], ["O", 0.167, 0.5931, 0.6363], ["Mg", 0.4809, 0.1032, 0.3423], ["N", 0.8166, 0.1835, 0.8768], ["Mg", 0.8069, 0.9713, 0.0307], ["O", 0.4655, 0.007, 0.2002], ["O", 0.0925, 0.7952, 0.9243], ["O", 0.9898, 0.579, 0.8469], ["O", 0.6952, 0.9044, 0.1381], ["Ta", 0.9904, 0.641, 0.2603], ["O", 0.8338, 0.6899, 0.6068], ["O", 0.7106, 0.969, 0.8856], ["Ta", 0.4295, 0.3184, 0.1398], ["O", 0.9703, 0.9993, 0.0041], ["O", 0.5359, 0.7387, 0.5057], ["O", 0.6779, 0.6173, 0.2288], ["N", 0.268, 0.3744, 0.4732], ["Ta", 0.5108, 0.5984, 0.2014], ["O", 0.3147, 0.2658, 0.024], ["N", 0.7963, 0.2004, 0.6303], ["Mg", 0.0604, 0.4852, 0.717], ["O", 0.3182, 0.8487, 0.2887], ["O", 0.294, 0.1124, 0.3649], ["Mg", 0.9284, 0.4144, 0.0532], ["O", 0.3059, 0.799, 0.5748], ["O", 0.5939, 0.0943, 0.7389], ["O", 0.4556, 0.548, 0.6425], ["Ta", 0.767, 0.0619, 0.7555], ["O", 0.8335, 0.3129, 0.3533], ["O", 0.085, 0.6947, 0.1307], ["Ta", 0.9471, 0.9117, 0.3376], ["O", 0.0879, 0.4806, 0.0386]]}, "structure_after_r2scan": {"lattice_angstrom": [[11.721, 0.192, -0.132], [0.192, 11.152, -0.066], [-0.132, -0.066, 11.203]], "sites_fractional": [["Mg", 0.4413, 0.72, 0.664], ["O", 0.0269, 0.2617, 0.0325], ["O", 0.8123, 0.4087, 0.9224], ["Ta", 0.4874, 0.1428, 0.6307], ["Ta", 0.1828, 0.2025, 0.7389], ["O", 0.4988, 0.9145, 0.9891], ["N", 0.5084, 0.0241, 0.5063], ["Ta", 0.7055, 0.2816, 0.9786], ["Ta", 0.1196, 0.6248, 0.9695], ["O", 0.5424, 0.2842, 0.5794], ["O", 0.927, 0.0076, 0.7501], ["O", 0.4313, 0.5572, 0.3377], ["N", 0.1374, 0.084, 0.8513], ["Ta", 0.1573, 0.729, 0.5516], ["N", 0.7127, 0.8734, 0.3999], ["Mg", 0.5832, 0.0443, 0.0721], ["Ta", 0.8136, 0.5375, 0.5564], ["Ta", 0.8408, 0.3316, 0.7317], ["O", 0.0978, 0.5092, 0.333], ["O", 0.3554, 0.1778, 0.7327], ["N", 0.4143, 0.6926, 0.0813], ["O", 0.0819, 0.2619, 0.3485], ["N", 0.4612, 0.7122, 0.8437], ["Ta", 0.2593, 0.4896, 0.3586], ["Mg", 0.6906, 0.2873, 0.4886], ["O", 0.0794, 0.9479, 0.2561], ["Mg", 0.5369, 0.551, 0.4831], ["O", 0.4052, 0.4294, 0.8253], ["N", 0.4876, 0.4673, 0.0958], ["O", 0.0427, 0.7571, 0.4141], ["N", 0.8797, 0.7777, 0.2462], ["Ta", 0.9938, 0.1431, 0.9193], ["Mg", 0.0963, 0.8814, 0.0824], ["Ta", 0.5801, 0.8249, 0.8666], ["Ta", 0.7771, 0.1924, 0.2503], ["Mg", 0.2348, 0.995, 0.265], ["Mg", 0.3793, 0.7622, 0.4192], ["O", 0.9442, 0.9724, 0.4946], ["O", 0.5343, 0.7816, 0.2478], ["O", 0.887, 0.5525, 0.3924], ["O", 0.7469, 0.936, 0.6319], ["Mg", 0.1775, 0.3296, 0.0888], ["O", 0.7348, 0.3412, 0.1483], ["O", 0.6854, 0.4714, 0.4508], ["Ta", 0.402, 0.8704, 0.1372], ["Mg", 0.9634, 0.1121, 0.6001], ["O", 0.1916, 0.3693, 0.7513], ["O", 0.6637, 0.1631, 0.3517], ["O", 0.8711, 0.0501, 0.2638], ["Mg", 0.7407, 0.5652, 0.8625], ["Mg", 0.983, 0.3962, 0.4112], ["O", 0.0033, 0.2566, 0.7718], ["Mg", 0.3096, 0.468, 0.6725], ["O", 0.7373, 0.1309, 0.0825], ["N", 0.9355, 0.42, 0.6037], ["Mg", 0.0789, 0.9114, 0.8069], ["O", 0.9048, 0.5305, 0.1623], ["O", 0.2834, 0.3899, 0.2197], ["O", 0.5899, 0.5231, 0.9033], ["O", 0.7073, 0.7308, 0.9013], ["Ta", 0.4359, 0.5713, 0.9327], ["Ta", 0.7048, 0.795, 0.2516], ["O", 0.6081, 0.2957, 0.8456], ["O", 0.2595, 0.5919, 0.906], ["N", 0.136, 0.154, 0.5826], ["Ta", 0.6139, 0.888, 0.5336], ["O", 0.5405, 0.2217, 0.0384], ["Ta", 0.2032, 0.2267, 0.4452], ["Mg", 0.5582, 0.4373, 0.7383], ["N", 0.7328, 0.4677, 0.6948], ["O", 0.4773, 0.273, 0.2912], ["O", 0.2517, 0.6512, 0.4156], ["O", 0.5579, 0.8544, 0.7004], ["O", 0.0657, 0.8208, 0.6574], ["Mg", 0.775, 0.4738, 0.2709], ["O", 0.2577, 0.9359, 0.0922], ["Mg", 0.4327, 0.2669, 0.8892], ["Mg", 0.8996, 0.8509, 0.6157], ["O", 0.1655, 0.5856, 0.6333], ["Mg", 0.4851, 0.1068, 0.3413], ["N", 0.821, 0.1877, 0.8769], ["Mg", 0.8114, 0.9717, 0.0352], ["O", 0.4719, 0.0178, 0.1936], ["O", 0.0955, 0.7924, 0.9296], ["O", 0.0049, 0.5565, 0.869], ["O", 0.6954, 0.9068, 0.1324], ["Ta", 0.9867, 0.6361, 0.2581], ["O", 0.8361, 0.6908, 0.6088], ["O", 0.7107, 0.971, 0.8881], ["Ta", 0.4318, 0.3172, 0.142], ["O", 0.9708, 0.0009, 0.0087], ["O", 0.5304, 0.7398, 0.5019], ["O", 0.6751, 0.6149, 0.2224], ["N", 0.2708, 0.3802, 0.4871], ["Ta", 0.508, 0.6065, 0.1976], ["O", 0.3191, 0.263, 0.0241], ["N", 0.7921, 0.2012, 0.632], ["Mg", 0.0628, 0.4816, 0.7192], ["O", 0.3322, 0.8585, 0.2918], ["O", 0.3002, 0.1184, 0.3655], ["Mg", 0.9552, 0.4364, 0.0178], ["O", 0.2993, 0.7977, 0.5812], ["O", 0.5936, 0.0929, 0.7385], ["O", 0.4541, 0.5436, 0.6261], ["Ta", 0.7642, 0.0617, 0.7567], ["O", 0.8445, 0.308, 0.3516], ["O", 0.086, 0.7004, 0.1408], ["Ta", 0.9504, 0.9121, 0.3383], ["O", 0.1114, 0.4836, 0.0635]]}, "run_times": ["r²SCAN and HSE06 on the channel's crystal in our DFT code (8 atoms): 8 s on 16 vCPUs (Intel Xeon).", "melt, quench and vibrations of the glass with PET-MAD, 6 runs (109 atoms): 1,885 to 2,444 s each on 4 vCPUs (AMD EPYC).", "r²SCAN relaxation of the glass in our DFT code, 6 runs (109 atoms): 265 to 553 s each on 16 vCPUs (Intel Xeon).", "levels of the glass in our DFT code, once with HSE06 and twice with dielectric-dependent PBE0, 6 runs (109 atoms): 301 to 1,048 s each on 16 vCPUs (Intel Xeon).", "melt and quench of the insulator on the channel with PET-MAD, 10 runs (283 atoms): 1,303 to 3,992 s each on 16 vCPUs (AMD EPYC).", "r²SCAN relaxation of the stack in our DFT code, 10 runs (379 atoms): 223 to 575 s each on 16 vCPUs (Intel Xeon)."]}